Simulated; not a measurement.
{"formula": "Ti6Sn2C", "space_group": "P-3m1", "property": "optical response and colour of a metal", "method": {"name": "r²SCAN", "program": "dft", "known_error": "In our tests on 21 metals, its reflectance near 633 nm missed the measured one by 4 percentage points in the median, but by 19 to 28 in copper, TiN and AuAl₂, and in an earlier test by 38 in VN."}, "notes": ["The spectrum is that of independent particles, without local fields or spin–orbit coupling. The free electrons' damping isn't calculated, but taken as 0.1 eV. The transitions between bands are smeared by 0.1 eV, and their lifetimes, which would smooth peaks and dips, are left out.", "A reflectance is a flat surface's at normal incidence, and the colour is that of its mirror reflection in daylight. They and ε are means over polarisations. The film is free-standing and has that mean ε, and the sunlight is AM1.5G. The sphere is far smaller than the wavelength, and a value for a range is a mean over photon energy. The dip is the lowest clear local minimum from 390 to 750 nm, and its place is only rough.", "These are the figures of the magnetic order that is given, and can change much with that order. The plasma energy and colour can be far off if the moments are false.", "The lowest plasmon is taken as the first energy at which ε₁ rises through zero with an ε₂ under 2, or under 5 if that zero is sharp. The strongest peak of energy loss can lie far higher. Over 8 eV ε₁ often grazes zero, so the plasmon can be many eV wide, and another zero could have counted. Its energy hasn't been tested against measurement."], "caution": "The crystal's structure or ground state is in some doubt; see the notes after the results.", "structure": {"cell": {"a": 5.928, "c": 4.868}, "sites": [["Ti", "6i", 0.1647, 0.8353, 0.2561], ["Sn", "2d", "1/3", "2/3", 0.7549], ["C", "1a", 0, 0, 0]], "relaxed_in": "r²SCAN", "starting_structure": "a guess, made by putting other elements into another crystal's structure, and relaxing or resizing it with learned potentials"}, "values": {"unscreened_plasma_energy_of_free_electrons_eV": 1.14, "least_unscreened_plasma_energy_over_polarisations_eV": 1.07, "polarisation_of_plasmon_and_onset": "none, as they are those of the mean ε", "lowest_plasmon_eV": 17.33, "interband_onset_eV": null, "reflectance_percent": {"450 nm": 43, "550 nm": 46, "633 nm": 45, "650 nm": 46}, "permittivity_at_633_nm": {"ε1": 2.9, "ε2": 14}, "dip_in_reflectance": {"wavelength_nm": 410, "reflectance_percent": 41}, "interband_ε2": {"0.5 eV": 85, "0.75 eV": 44, "1 eV": 39, "1.25 eV": 31, "1.5 eV": 21, "2 eV": 14, "3 eV": 13, "5 eV": 11}, "colour_CIELAB": {"L*": 73, "a*": 0, "b*": 2, "C*": 2}, "sunlight_absorbed_by_an_opaque_piece_percent": 47, "daylight_through_a_10_nm_film_percent": 30, "width_of_hyperbolic_range_eV": 0.0, "absorption_of_a_small_sphere_in_water_um2_per_um3": {"400 to 700 nm": 15, "700 to 1350 nm": 5.8}, "mean_interband_ε2_from_800_to_2500_nm": 40}, "ground_state": {"method": "r²SCAN", "program": "dft", "energy_above_hull_meV_per_atom": 7, "magnetic_order": "antiferromagnetic", "kind_of_order_is_decided_in_this_method": false}, "notes_on_the_results": {"notes": ["The free electrons' plasma energy is 1.14 eV (1.2 across c and 1.1 along c). The mean ε₁ first rises through zero at 0.65 eV, but with an ε₂ of 56 that is too damped to count as a plasmon. The lowest zero that is sharp, or has little loss, is the plasmon at 17.33 eV.", "Up to 8 eV, the mean ε₂ of the transitions between bands has a local peak of 11 at 6.3 eV. It is already over 1 at 0.3 eV, the lowest energy that is looked at, so no onset is given. A clear window, in which it stays under 1 just above the plasmon, is looked for only where the plasmon lies under 5 eV.", "At 633 nm, by axis, ε is 6.0 + 12i across c and −3.4 + 16i along c. Depending on the polarisation, it reflects 40% across c and 54% along c, a contrast of 14 points.", "The absorption of a small sphere of it in water has no strong, clear peak between 0.5 and 5 eV, but rises to 42 μm² per μm³ by 5 eV. The sphere's plasmon needs ε₁ near −3.5 and a small ε₂.", "From 1.06 eV to 1.72 eV, ε₁ is negative for one polarisation and positive for another, and that is the widest of several such stretches. But to count as hyperbolic it has to be larger in size than ε₂ in both, and no such range is 0.05 eV wide. Within that stretch it comes nearest at 1.25 eV, where ε is −7.6 + 29i across c and 8.7 + 34i along c.", "The remaining notes are on the crystal's structure and ground state.", "Learned potentials relaxed some other structures of this formula and put them higher, and DFT didn't calculate them, so one may still be lower.", "The magnetic order is undecided, since the lowest states are too close to rank with confidence. DFT often gives a metal weak moments that the real one lacks, so this one's may not be real."]}, "run_times": {"this_property": ["r²SCAN single point with independent-particle optics (9 atoms, 750 k-points, 75 empty bands, spin-polarised): 19 min on 16 vCPUs (AMD EPYC)."]}}